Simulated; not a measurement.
{"formula": "Pt3Zn", "space_group": "Pm-3m", "property": "vacancy", "of": {"defect": "Zn vacancy", "charge": 0}, "method": {"name": "r²SCAN supercell, relaxed in a fixed cell", "program": "dft", "known_error": "In 25 pure metals the vacancy's energy was 0.3 eV from the measured one on average and up to 1.1 eV off; no alloy or metallic compound was checked, and of magnetic compounds only two oxides, whose O vacancies were 0.3 and 0.9 eV too high."}, "notes": ["It is in a supercell of 48 atoms that repeats every 9.5 Å.", "In the compound the chemical potential of Zn is at most its element's, and wherever it is lower, the vacancy costs less by as much.", "The values leave out spin–orbit coupling."], "structure": {"cell": {"a": 3.895}, "sites": [["Pt", "3c", 0, 0.5, 0.5], ["Zn", "1a", 0, 0, 0]], "relaxed_in": "r²SCAN", "starting_structure": "a measured one from the Crystallography Open Database"}, "values": {"formation_energy_with_its_atom_put_in_its_element_eV": 2.12, "the_same_with_no_atom_moved_eV": 2.16, "element_as": "hcp Zn (space group P6_3/mmc)", "change_of_net_moment_muB": 0.0}, "ground_state": {"method": "r²SCAN", "program": "dft", "energy_above_hull_meV_per_atom": 0, "magnetic_order": "none"}, "notes_on_the_results": {"notes": ["Relaxing moves the nearest atoms: 12 Pt by 0.03 Å inwards.", "A learned potential (PET-OMat) gave DFT its first guess, and found no other low minimum by pushing the atoms around this vacancy."]}, "run_times": {"this_property": ["The learned potential PET-OMat, relaxations of a supercell with a vacancy (47 atoms, 1 defect position): 20 s on 16 vCPUs (AMD EPYC).", "r²SCAN relaxation in a fixed cell, 2 runs (3×3×3 k-mesh): 22 s (48 atoms, 3 steps) and 28 s (47 atoms, 4 steps) on 16 vCPUs (AMD EPYC).", "r²SCAN single point, 3 runs (47 atoms): from 30 s (3×3×3 k-mesh, spin-polarised) to 96 s (6×6×6 k-mesh) on 16 vCPUs (AMD EPYC), summing to 2.9 min.", "r²SCAN single point, 3 runs: from 4 s (4 atoms, 324 k-points) to 49 s (47 atoms, 3×3×3 k-mesh) on 4 vCPUs (Intel Xeon 6975P-C), summing to 75 s.", "Together these used 70 vCPU-minutes.", "Its runs, timed or not, include those on the perfect crystal, but not any shared ones behind its element's energy."]}}